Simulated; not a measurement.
{"formula": "Yb2Co3O8", "space_group": "C2", "property": "magnetic ground state among collinear orders", "method": {"name": "r²SCAN+U (U = 2.3 eV on Co)", "program": "dft", "known_error": "On oxides and halides with a U in our tests, it told rightly whether a magnet has a net moment or is an antiferromagnet in 158 of 184, missed measured ordered moments by 0.3 μB on average, and gave an order to 10 of 11 that really have none."}, "notes": ["The moments are spins alone, and a site's is that within a sphere whose radius is about 0.4 of its atom's shortest bond.", "A label such as Co2 counts that element's sites, in the structure's order.", "The values with spin–orbit coupling rest on a further run, with no atom moved and the spins started along c. All the others leave it out.", "The crystal's structure is within 0.1 Å of space group C2/m.", "r²SCAN binds trivalent Yb too weakly, by about 0.6 eV for each Yb atom beyond its usual error, and divalent YbCl₂ by 0.4, in our tests against measurement. It also puts Yb's filled 4f levels too high, which narrows the gap of a compound of divalent Yb or closes it.", "Beside the open 4f shell of trivalent Ce, Eu or Yb, the gap in r²SCAN+U usually opens at the 4f levels, and was 4 to 8 times too narrow in our tests on five oxides.", "With a U, an order of the d orbitals can distort a crystal far more than it really does."], "caution": "Some of these results are doubtful; see the notes after them.", "values": {"magnetic_order": "ferromagnetic", "kind_of_order_is_decided_in_this_method": false, "net_moment_μB_per_formula_unit": 3.0, "magnetisation_T": 0.25, "site_moments_μB": {"Yb": 0.93, "Co2": 0.88}, "with_spin_orbit": {"sizes_of_spin_moments_μB": {"Yb": 0.86, "Co": {"from": 0.0, "to": 0.88}}, "net_spin_moment_μB_per_formula_unit": 2.82}, "without_it_on_the_same_k_points": {"sizes_of_spin_moments_μB": {"Yb": 0.93, "Co": {"from": 0.0, "to": 0.88}}, "net_spin_moment_μB_per_formula_unit": 3.0}, "list_of_orders": [{"order": "spins opposed in all of the Co2–Co2 pairs at 4.92 Å, none at 5.76 Å and all at 6.02 Å", "energy_meV_per_magnetic_atom": 0.0}, {"order": "parallel spins", "energy_meV_per_magnetic_atom": 0}, {"order": "spins opposed in all of the Co2–Co2 pairs at 4.92 Å, none at 5.76 Å and none at 6.02 Å", "energy_meV_per_magnetic_atom": 0.2}, {"order": "spins opposed in all of the Co2–Co2 pairs at 4.92 Å, all at 5.76 Å and half at 6.02 Å", "energy_meV_per_magnetic_atom": 0.4}]}, "structure": {"cell": {"a": 10.569, "b": 5.756, "c": 4.919, "beta": 110.66}, "sites": [["Yb", "4c", 0.2237, 0, 0.6698], ["Co", "2a", 0, 0.2531, 0], ["Co", "2a", 0, 0.7623, 0], ["Co", "2b", 0, 0.5026, 0.5], ["O", "4c", 0.0997, 0.5083, 0.9078], ["O", "4c", 0.1046, 0.0009, 0.9487], ["O", "4c", 0.1077, 0.7251, 0.3904], ["O", "4c", 0.1107, 0.2792, 0.4011]], "relaxed_in": "r²SCAN+U (U = 2.3 eV on Co)", "starting_structure": "a guess, made by putting other elements into another crystal's structure, and relaxing or resizing it with learned potentials"}, "ground_state": {"method": "r²SCAN+U", "program": "dft", "energy_above_hull_meV_per_atom": 45}, "notes_on_the_results": {"notes": ["By their coarse meshes of k-points, the list's energies can be several meV off.", "The lowest orders that were compared lie within 1 meV per magnetic atom of each other, so in this method the crystal would order only below about 10 K, if at all, unless other pairs of spins couple more strongly.", "The crystal's relaxation began in space group C2/m with 13 atoms in the primitive cell, and didn't keep that symmetry.", "The magnetic order is undecided, since the lowest states are too close to rank with confidence. One of them has a net moment of 1.5 μB per formula unit, and the values are for another.", "This is the lowest state found from 20 collinear starts. The list's distances and energies, per magnetic atom, are from rougher runs with fewer k-points, on the structure relaxed from parallel spins. In the rougher runs, an opposed order at 0.0 meV per magnetic atom has a gap in r²SCAN+U that is 0.08 eV wider than parallel spins'. The list leaves out further states, from +0.7 up. The atoms that count as magnetic here are all of the Yb and 1/3 of the Co.", "The electrons with a U may settle in several states, and this is the lowest that a search found in this cell. The orbitals with a U have less symmetry than the starting structure, and the atoms were free to follow. A run that starts from free atoms' orbitals, with high parallel spins, ends instead in another insulating state. That lies 15 meV per atom above the lowest state that a search of the orbitals finds, with both on a starting guess that a learned potential had relaxed and DFT hadn't."]}}